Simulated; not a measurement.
{"material": "R-3c Al₂O₃(01-12) on Pnma NiSi(001)", "what": "A dielectric film's permittivity, and the inverse capacitance of its ideal interface, calculated in r²SCAN+rVV10", "check_against_measurements": "The interface capacitance from this method failed its check against measurements, so it is only an ideal, abrupt interface's and shouldn't be taken for a real device's. On six measured capacitors it did worse than guessing, being about 60 m²/F too low for two of amorphous Al₂O₃, for which sapphire stood in, and from 7 too low to 9 too high for the others. The permittivities were far better than guessing, but also missed the bars that were set beforehand: the static one through a few crystals with soft modes, and the electronic one narrowly.", "cell": {"method": "Both lattices are from r²SCAN+rVV10 in VASP, and the electrode is strained to fit the film. This is the pair's smallest fit, whose faces needn't be those that would grow. The learned potential PET-MAD, with D3's dispersion, relaxed 32 placings and chose the endings and how the two lie. r²SCAN+rVV10 in our DFT code then relaxed the stack to 0.01 eV/Å, within any symmetry that it nearly had, and with the electrode's last 3 Å held where that potential left it. The DFT runs have no spin. It wasn't searched for unstable modes, and nothing tests whether the two would react.", "film": {"bulk_lattice_lengths_A": [4.749, 4.749, 12.952], "atoms": 140, "thickness_between_outer_atoms_A": 23.0, "plane_at_the_interface_before_relaxing": "4 Al and 4 O"}, "electrode": {"bulk_lattice_lengths_A": [5.109, 3.329, 5.567], "atoms": 60, "thickness_between_outer_atoms_A": 13.4, "plane_at_the_interface_before_relaxing": "3 Si", "strain_in_the_plane": "+0.1% and −4.9%"}, "shortest_distance_across": "1.71 Å, from the electrode's Si to the film's O"}, "definitions": "The permittivity is along the film's normal. For a film of thickness t, 1/C per area is t/(ε ε₀) plus this one interface's inverse capacitance, and a capacitor's other interface adds its own. t counts from where the film would begin if all its atoms had the density of its middle, and each Å by which that plane is moved into the film adds 11.29/ε m²/F. A negative value only means that the film acts thinner than t. The added oxide thickness is the same quantity in Å of SiO₂. The electrode's imperfect screening is included. A small part of that, the Fermi level's rise within its bands, was worked out from its levels outside the program. Here t counts from 1.00 Å above the electrode's highest atom. Our DFT code's own output counts t from the input's dielectric_boundary, midway between the two sides, and lacks that small part, so it prints another value.", "with_relaxed_ions": {"method": "r²SCAN+rVV10, on 5×3 k-points with 0.15 eV of Gaussian smearing. A charged sheet over the film draws in 3×10¹² electrons per cm², and the values come from a straight line through the potential's change in the film. The ions relax in its field, at 0 K, with the film free along its normal and in shear but clamped in its plane. Constant forces cancel those that the first relaxation left.", "program": "Our DFT code (PAW, 500 eV)", "known_error": "The permittivity was a median of 4% from measurements at room temperature, on 39 crystals, but four of the five measured above 30 came out 18 to 110% too high. The inverse capacitance failed its check, and in trials on about 40 stacks a thicker film, a tighter relaxation or an electrode's finer k-mesh moved it by up to 0.8 m²/F, but for one that then fell into another structure.", "errors_from_the_lines_bend_and_any_leak_alone": {"permittivity": 0.01, "inverse_capacitance_m2_per_F": 0.02}, "static_permittivity": 9.9, "inverse_interface_capacitance_m2_per_F": -0.8, "added_oxide_thickness_A": -0.3}, "with_frozen_ions": {"method": "r²SCAN+rVV10, on 5×3 k-points with 0.15 eV of Gaussian smearing. A charged sheet over the film draws in 3×10¹² electrons per cm², and the values come from a straight line through the potential's change in the film. The ions are frozen.", "program": "Our DFT code (PAW, 500 eV)", "known_error": "The permittivity was 5% too high on average, against 36 measured crystals. This inverse capacitance wasn't compared with measurements. A k-mesh twice as fine moved it by up to 0.3 m²/F on ten electrodes. VASP repeated it within 0.5 on five of the six stacks that had a value in both codes.", "errors_from_the_lines_bend_and_any_leak_alone": {"permittivity": 0.0008, "inverse_capacitance_m2_per_F": 0.01}, "electronic_permittivity": 3.11, "inverse_interface_capacitance_m2_per_F": 0.5, "added_oxide_thickness_A": 0.2}, "bulk_crystal": {"method": "The dielectric response of the film's bulk crystal in r²SCAN+rVV10, along the film's normal, at 0 K and in a fixed cell", "program": "our DFT code", "known_error": "Against measurements, the electronic value was 5% too high on average (41 crystals). The static one was a median of 5% off (43), but up to 60% too high where a mode is soft, and over three times too high in rutile.", "pressure_at_this_lattice_GPa": 0.8, "static_permittivity": 9.78, "electronic_permittivity": 3.11}, "structure": {"about": "As relaxed above. The first 140 atoms are the film's.", "cell_in_the_plane_A": [[0.0, 5.115], [-9.498, 0.0]], "symbols": "O O Al Al O O Al Al O O O O Al Al O O Al Al O O O O Al Al O O Al Al O O O O Al Al O O Al Al O O O O Al Al O O Al Al O O O O Al Al O O Al Al O O O O Al Al O O Al Al O O O O Al Al O O Al Al O O O O Al Al O O Al Al O O O O Al Al O O Al Al O O O O Al Al O O Al Al O O O O Al Al O O Al Al O O O O Al Al O O Al Al O O O O Al Al O O Al Al O O Si Ni Ni Si Si Ni Ni Si Si Ni Ni Si Si Ni Ni Si Si Ni Ni Si Si Ni Ni Si Si Ni Ni Si Si Ni Ni Si Si Ni Ni Si Si Ni Ni Si Si Ni Ni Si Si Ni Ni Si Si Ni Ni Si Si Ni Ni Si Si Ni Ni Si", "positions_A": "-1.60 1.75 44.03; -0.75 4.30 44.03; -0.12 0.85 43.62; -2.23 3.41 43.62; -3.29 4.88 43.11; -3.81 2.33 43.11; -2.38 1.21 42.34; -9.47 3.77 42.34; -0.72 0.47 41.89; -1.63 3.03 41.89; -4.01 3.85 40.62; -3.10 1.29 40.62; -2.37 3.08 40.23; 0.01 0.52 40.23; -0.91 1.96 39.51; -1.44 4.52 39.51; 0.01 3.41 38.82; -2.36 0.85 38.82; -3.10 2.64 38.47; -4.00 0.08 38.47; -1.64 0.94 37.11; -0.72 3.49 37.11; 0.01 0.17 36.76; -2.36 2.73 36.76; -3.28 4.17 36.05; -3.82 1.61 36.05; -2.36 0.50 35.34; -4.74 3.05 35.34; -0.71 4.84 34.98; -1.64 2.29 34.98; -4.01 3.14 33.64; -3.09 0.58 33.64; -2.36 2.37 33.28; 0.01 4.93 33.28; -0.91 1.26 32.57; -1.44 3.81 32.57; -4.74 2.70 31.86; -2.36 0.14 31.86; -3.09 1.93 31.51; -4.01 4.49 31.51; -1.63 0.23 30.16; -0.71 2.78 30.16; 0.01 4.57 29.80; -2.36 2.02 29.80; -3.28 3.46 29.09; -3.82 0.90 29.09; -2.36 4.90 28.38; -4.73 2.34 28.38; -0.71 4.13 28.03; -1.64 1.58 28.03; -4.01 2.43 26.68; -3.09 4.98 26.68; -2.36 1.66 26.33; 0.01 4.22 26.33; -0.90 0.55 25.63; -1.44 3.11 25.62; -4.73 1.99 24.89; -2.36 4.54 24.91; -3.09 1.22 24.56; -4.00 3.77 24.52; -1.64 4.66 23.22; -0.72 2.04 23.24; -0.02 3.93 22.85; -2.38 1.26 22.86; -3.24 2.71 22.06; -3.75 0.17 22.09; -2.33 4.11 21.27; -4.72 1.71 21.33; -0.66 3.39 21.18; -1.42 0.82 21.01; -6.35 1.75 44.03; -5.50 4.30 44.03; -4.87 0.85 43.62; -6.98 3.41 43.62; -8.04 4.88 43.11; -8.56 2.33 43.11; -7.13 1.21 42.34; -4.72 3.77 42.34; -5.47 0.47 41.89; -6.38 3.03 41.89; -8.75 3.85 40.62; -7.84 1.29 40.62; -7.12 3.08 40.23; -4.73 0.52 40.23; -5.66 1.96 39.51; -6.19 4.52 39.51; -4.74 3.41 38.82; -7.11 0.85 38.82; -7.85 2.64 38.47; -8.75 0.08 38.47; -6.38 0.94 37.11; -5.46 3.49 37.11; -4.74 0.17 36.76; -7.11 2.73 36.76; -8.03 4.17 36.05; -8.57 1.61 36.05; -7.11 0.50 35.34; -9.49 3.05 35.34; -5.46 4.84 34.98; -6.38 2.29 34.98; -8.76 3.14 33.64; -7.84 0.58 33.64; -7.11 2.37 33.28; -4.74 4.93 33.28; -5.66 1.26 32.57; -6.19 3.81 32.57; -9.49 2.70 31.86; -7.11 0.14 31.86; -7.84 1.93 31.51; -8.76 4.49 31.51; -6.38 0.23 30.16; -5.46 2.78 30.16; -4.74 4.57 29.80; -7.11 2.02 29.80; -8.03 3.46 29.09; -8.57 0.90 29.09; -7.11 4.90 28.38; -9.48 2.34 28.38; -5.46 4.13 28.02; -6.38 1.58 28.03; -8.75 2.43 26.68; -7.84 4.99 26.68; -7.10 1.66 26.33; -4.73 4.22 26.32; -5.65 0.55 25.61; -6.19 3.10 25.61; 0.01 1.99 24.92; -7.10 4.54 24.91; -7.83 1.22 24.55; -8.75 3.78 24.54; -6.36 4.64 23.20; -5.43 2.05 23.19; -4.70 3.86 22.79; -7.08 1.29 22.87; -7.99 2.73 22.14; -8.53 0.21 22.13; -7.07 4.15 21.47; -9.45 1.75 21.54; -5.49 3.40 21.09; -6.43 0.86 21.03; -7.24 3.07 6.00; -5.66 1.54 6.61; -5.66 4.06 7.28; -7.24 0.52 7.86; -5.66 2.39 8.76; -7.23 3.99 9.45; -7.24 1.43 10.11; -5.66 4.95 10.80; -7.24 3.10 11.63; -5.68 1.50 12.32; -5.68 4.05 13.01; -7.26 0.53 13.68; -5.73 2.40 14.56; -7.35 4.00 15.24; -7.35 1.44 15.88; -5.70 4.90 16.49; -7.26 3.03 17.57; -5.66 1.48 17.86; -5.55 4.08 18.66; -7.05 0.67 19.40; -0.91 3.07 6.00; -8.83 1.54 6.61; -8.82 4.06 7.28; -0.91 0.52 7.86; -8.83 2.39 8.76; -0.92 3.99 9.45; -0.91 1.43 10.11; -8.83 4.94 10.77; -0.92 3.10 11.63; -8.83 1.50 12.29; -8.83 4.07 12.97; -0.89 0.54 13.69; -8.82 2.39 14.46; -0.79 4.01 15.24; -0.80 1.47 15.88; -8.82 4.98 16.73; -0.85 3.16 17.59; -8.91 1.50 18.35; -8.68 4.18 18.90; -1.19 0.48 19.34; -4.08 3.07 6.00; -2.49 1.54 6.61; -2.49 4.06 7.28; -4.08 0.52 7.86; -2.49 2.39 8.76; -4.07 4.00 9.47; -4.08 1.44 10.12; -2.50 4.95 10.80; -4.08 3.09 11.67; -2.48 1.50 12.33; -2.48 4.05 13.01; -4.08 0.55 13.65; -2.43 2.41 14.57; -4.09 3.98 15.14; -4.08 1.42 15.79; -2.47 4.93 16.46; -4.09 3.05 17.34; -2.42 1.56 17.82; -2.65 4.13 18.64; -3.99 0.74 19.22"}, "run_times": ["structure search with the learned potential PET-MAD and D3 (200 atoms): 536 s on 16 vCPUs (AMD EPYC).", "r²SCAN+rVV10 relaxation of the stack in our DFT code (200 atoms): 880 s on 32 vCPUs (AMD EPYC).", "r²SCAN+rVV10 gating of the stack with frozen ions in our DFT code (200 atoms): 1,043 s on 16 vCPUs (AMD EPYC).", "r²SCAN+rVV10 gating of the stack with relaxed ions in our DFT code (200 atoms): 6,280 s on 32 vCPUs (AMD EPYC).", "r²SCAN+rVV10 dielectric response of the bulk crystal in our DFT code (10 atoms): 32 s on 16 vCPUs (AMD EPYC)."]}